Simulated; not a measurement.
{"formula": "TlAs3O8", "space_group": "P-3", "property": "refractive index and optical absorption", "method": {"name": "r²SCAN by independent particles, moved to HSE06's gap, without excitons, local fields, phonons or spin–orbit coupling", "program": "dft", "known_error": "In our tests on 54 crystals with direct gaps over 1.2 eV, it missed the refractive index measured below the gap by 3% on average, while Abbe numbers were about a quarter too high, and absorption near the edge was often only half the measured."}, "notes": ["If p, d or f levels of Tl form a band edge, spin–orbit coupling mixes them, which can brighten a weak or forbidden transition, though not one that parity forbids.", "The onsets share the error of HSE06's gap. In our tests on 150 semiconductors to which it gave 1 to 4 eV, HSE06 missed the measured gap by 0.3 eV on average, and was up to about 1 eV too narrow in ionic ones.", "Coordinates of k are in the reciprocal axes of the conventional cell.", "The remaining notes are on the crystal's structure and ground state.", "The gap in r²SCAN is typically 20 to 30% too narrow, by our tests."], "structure": {"cell": {"a": 4.787, "c": 8.855}, "sites": [["Tl", "1a", 0, 0, 0], ["As", "1b", 0, 0, 0.5], ["As", "2d", "1/3", "2/3", 0.3103], ["O", "2d", "1/3", "2/3", 0.1261], ["O", "6g", 0.0155, 0.3145, 0.3782]], "relaxed_in": "r²SCAN", "starting_structure": "a calculated one from the Alexandria database"}, "values": {"refractive_index_at_long_wavelengths": 1.85, "electronic_permittivity": 3.41, "refractive_index_at_589_nm": 1.88, "refractive_index_at_589_nm_by_polarisation": {"across c": 1.87, "along c": 1.91}, "birefringence_at_long_wavelengths": 0.038, "birefringence_at_589_nm": 0.043, "abbe_number": 32, "onset_of_direct_absorption_at_1_per_μm_eV": 4.59, "onset_above_band_gap_eV": 1.02, "onset_of_direct_absorption_at_10_per_μm_eV": 4.7, "direct_absorption_at_589_nm_per_μm": 0, "efficiency_of_an_ideal_solar_cell_0.5_μm_thick_by_direct_absorption_percent": 0.0}, "ground_state": {"method": "r²SCAN", "program": "dft", "energy_above_hull_meV_per_atom": 13, "magnetic_order": "none"}, "notes_on_the_results": {"notes": ["Every transition is moved up by 0.97 eV, which makes the least direct gap 4.59 eV, as in HSE06. The band gap in HSE06 is 3.56 eV, and without phonons nothing is absorbed between the two.", "The transition across r²SCAN's least direct gap, at a point near k = (0.11, −0.06, 0.49), is weak: its Kane energy 2|p|²/m is 0.59 eV, as a mean over polarisations (0.01 across c and 1.8 along c). The first transition at that point whose mean Kane energy is 1 eV or more lies 0.45 eV higher.", "The polarisations' onsets lie close together: their spread, from where one reaches 1 per μm to where all do, is 0.07 eV.", "Up to 12 eV, the mean ε₂, smoothed by 0.1 eV, has 5 peaks, of which the lowest in energy and the most prominent are 1.5 at 4.8 eV, 2.8 at 5.9 eV, 3.8 at 7.5 eV and 3.4 at 8.6 eV."]}, "run_times": {"this_property": ["HSE06 single point with band energies (12 atoms, 75 k-points, bands at 6 k-points): 23 s on 16 vCPUs (AMD EPYC).", "r²SCAN single point with independent-particle optics (12 atoms, 150 k-points, 75-point k-mesh for the optics, 91 bands, k·p interpolation between the k-points): 35 s on 4 vCPUs (Intel Xeon).", "r²SCAN single point with independent-particle optics (12 atoms, 150 k-points, 1 k-point for the optics, 22 empty bands): 24 s on 4 vCPUs (Intel Xeon).", "Together these used 10 vCPU-minutes."]}}